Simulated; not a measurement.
{"formula": "GdAgS2", "space_group": "P4_12_12", "property": "refractive index and optical absorption", "method": {"name": "r²SCAN by independent particles, moved to HSE06's gap, without excitons, local fields, phonons or spin–orbit coupling", "program": "dft", "known_error": "We have no test on magnets, and in our tests on 54 other crystals with direct gaps over 1.2 eV, it missed the refractive index measured below the gap by 3% on average."}, "notes": ["In a magnet one shift for all transitions is crude, and those within an ion's own shell, which colour many such crystals, are missing. r²SCAN misplaces the f levels of Gd, so the transitions from or to them are unreliable.", "The onsets share the error of HSE06's gap. In our tests on 80 compounds of Cu or Ag, HSE06 missed the measured gap by 0.35 eV on average, and was usually too narrow.", "Coordinates of k are in the reciprocal axes of the conventional cell.", "The remaining notes are on the crystal's structure and ground state.", "The gap in r²SCAN is typically 20 to 30% too narrow, by our tests.", "r²SCAN can choose the wrong magnetic order, or give one to a crystal that really has none."], "caution": "The crystal's structure or ground state is in some doubt; see the notes after the results.", "values": {"refractive_index_at_long_wavelengths": 2.5, "electronic_permittivity": 6.23, "refractive_index_at_589_nm": 2.67, "refractive_index_at_589_nm_by_polarisation": {"across c": 2.68, "along c": 2.63}, "birefringence_at_long_wavelengths": 0.041, "birefringence_at_589_nm": 0.049, "abbe_number": 10, "onset_of_direct_absorption_at_1_per_μm_eV": 2.83, "onset_above_band_gap_eV": 0.11, "onset_of_direct_absorption_at_10_per_μm_eV": 3.28, "direct_absorption_at_589_nm_per_μm": 0, "efficiency_of_an_ideal_solar_cell_0.5_μm_thick_by_direct_absorption_percent": 6.5}, "structure": {"cell": {"a": 7.705, "c": 12.563}, "sites": [["Ag", "8b", 0.0188, 0.2614, 0.1891], ["Gd", "8b", 0.0012, 0.2502, 0.6275], ["S", "8b", 0.0227, 0.2275, 0.8489], ["S", "8b", 0.0287, 0.2782, 0.4065]], "relaxed_in": "r²SCAN", "starting_structure": "a calculated one from the Open Quantum Materials Database"}, "ground_state": {"method": "r²SCAN", "program": "dft", "energy_above_hull_meV_per_atom": 0, "magnetic_order": "antiferromagnetic"}, "notes_on_the_results": {"notes": ["Every transition is moved up by 0.79 eV, which makes the least direct gap 2.78 eV, as in HSE06. The band gap in HSE06 is 2.72 eV, and without phonons nothing is absorbed between the two.", "The transition across r²SCAN's least direct gap, at a point near k = (0, 0, 0.17), is weak: its Kane energy 2|p|²/m is 0.07 eV, as a mean over polarisations (0.11 across c and 0.00 along c). The first transition at that point whose mean Kane energy is 1 eV or more lies 1.63 eV higher.", "The polarisations' onsets lie close together: their spread, from where one reaches 1 per μm to where all do, is 0.05 eV.", "Up to 10 eV, the mean ε₂, smoothed by 0.1 eV, has peaks of 8.9 at 5.0 eV and 7.8 at 6.8 eV.", "Sunlight (AM1.5G) offers 3.8 mA/cm² above the band gap of 2.72 eV, of which a film 500 nm thick on a mirror, with no reflection at its front, absorbs 2.9 by direct transitions. With only the radiative loss of a perfect absorber with that gap, a film's efficiency would be 6.5%.", "The remaining notes are on the crystal's structure and ground state.", "The crystal's relaxation began in space group P2_12_12_1 with 32 atoms in the primitive cell, and ended within 0.03 Å of the higher symmetry of space group P4_12_12.", "Only estimates put some other structures of this formula higher, so one may still be lower. They rest on stored DFT results in the DFT code's r²SCAN+rVV10, shifted by a fit to the scale of the DFT code's r²SCAN. Only the shift depends on structures that a learned potential relaxed."]}, "run_times": {"this_property": ["HSE06 single point with band energies (32 atoms, 8 k-points, bands at 6 k-points, spin-polarised): 2.0 min on 32 vCPUs (AMD EPYC).", "r²SCAN single point with independent-particle optics (32 atoms, 75 k-points, 430 bands, k·p interpolation between the k-points, spin-polarised): 7.7 min on 16 vCPUs (AMD EPYC).", "r²SCAN single point with independent-particle optics (32 atoms, 75 k-points, 1 k-point for the optics, 150 empty bands, spin-polarised): 9.3 min on 16 vCPUs (AMD EPYC).", "Together these used 5.6 vCPU-hours."]}}